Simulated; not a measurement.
{"formula": "BaGe4O9", "space_group": "P321", "property": "point defect", "of": {"defect": "interstitial Ge"}, "method": {"name": "HSE06 supercell at one k-point, with the atoms relaxed from where r²SCAN left them after a search in PBEsol, and corrected for its size, with r²SCAN's changes of energy in a larger supercell of 168 atoms", "program": "VASP 6.6.1, with our DFT code for the band gap and the permittivities, and pydefect 0.10.1 for the correction", "known_error": "This sort of defect wasn't checked systematically, but donors' levels deeper than 0.1 eV were 0.3 eV from measured ones on average, and anion vacancies' 0.5 eV; those tests had no larger supercell and no relaxation in the hybrid."}, "notes": ["Charges from +4 to 0 were calculated, in a supercell of 84 atoms whose images lie 9.5 Å apart. There, at one mean-value k-point, away from Γ, VASP relaxed 64 defect structures with PBEsol, and then, with r²SCAN, the best at each charge that the defect held. A relaxation stops, often at its first step in the second functional, once it is predicted to gain under 4 meV more in the first or 8 meV in the second, and that gain is counted. One that runs out of steps may have up to 50 meV left. The size correction (after Kumagai and Oba) uses a static permittivity of 9.8 to 12.0 by axis.", "Each charge's spin was chosen at a k-point that splits degenerate levels, and in PBEsol unless another came close there, so a higher one may be the true one. Only its likeliest places were calculated, so a lower one may have been missed. Only the nearest neighbours are listed, so longer bonds may be left out.", "The remaining notes are on the crystal's structure and ground state.", "The gap in r²SCAN is typically 20 to 30% too narrow, by our tests."], "caution": "Some of these results are doubtful; see the notes after them.", "structure": {"cell": {"a": 11.649, "c": 4.755}, "sites": [["Ba", "3e", 0.332, 0, 0], ["Ge", "1a", 0, 0, 0], ["Ge", "2d", "1/3", "2/3", 0.1011], ["Ge", "3f", 0.821, 0, 0.5], ["Ge", "6g", 0.1498, 0.6625, 0.5916], ["O", "3f", 0.5179, 0, 0.5], ["O", "6g", 0.0636, 0.1518, 0.2352], ["O", "6g", 0.1115, 0.7868, 0.6916], ["O", "6g", 0.182, 0.5885, 0.8752], ["O", "6g", 0.2502, 0.5137, 0.3256]], "relaxed_in": "r²SCAN", "starting_structure": "a calculated one from the Materials Project"}, "values": {"host_band_gap_eV": 5.26, "stable_charges": [4, 2, 0], "further_charges_may_be_stable": true, "transition_levels": [{"charges": "+4/+2", "above_valence_band_eV": 2.23, "below_conduction_band_eV": 3.03}, {"charges": "+2/0", "above_valence_band_eV": 4.16, "below_conduction_band_eV": 1.09}]}, "ground_state": {"method": "r²SCAN", "program": "our DFT code", "energy_above_hull_meV_per_atom": 0, "magnetic_order": "none"}, "notes_on_the_results": {"notes": ["The perfect crystal gains by a distortion that a defect or a carrier set off in another calculation, so it is probably unstable at 0 K, and these numbers are for the undistorted form.", "VASP then relaxed the perfect cell and five of the defect's structures in HSE06, on the same lattice. The perfect cell's atoms moved by up to 0.01 Å, which gained 0.05 eV, and the defect's structures were given the same moves beforehand. The valence-band top is the perfect cell's highest level, moved by r²SCAN's step from its k-point to the true top. The gap of 5.26 eV is HSE06's by our DFT code on r²SCAN's structure, plus the 0.06 eV by which relaxing widened it at the cell's k-point.", "With r²SCAN, VASP also relaxed the states that are stable or nearly so in a larger supercell, of 168 atoms whose images lie 12.6 Å apart, and corrected them likewise. That changed their energies by +0.51 eV at +4, +0.39 eV at +3, +0.12 eV at +2, +0.03 eV at +1 and +0.06 eV at 0. HSE06 wasn't run in that cell, and its energies at those charges are given the same changes. A still larger cell might move a level by up to as much again, either way.", "As the Fermi level rises through the gap, the defect's charge goes from +4 to +2, then 0. (+4/+2) lies 2.23 eV above the valence-band top and 3.03 eV below the conduction-band bottom. It takes more than one electron at once (negative U), and there the charge +3 lies 0.50 eV higher. (+2/0) lies 4.16 eV above the valence-band top and 1.09 eV below the conduction-band bottom. It takes more than one electron at once (negative U), and there the charge +1 lies 0.30 eV higher. No negative state was found to be stable in the gap.", "Counting from the valence-band top, the study from r²SCAN's energies, in HSE06's gap of 5.20 eV on r²SCAN's structure, has (+4/+2) at 2.12 eV; (+2/0) at 4.09 eV.", "At a charge of +2, it has 4 O at 1.98 to 2.29 Å. At a charge of 0, it has 2 O at 2.02 to 2.07 Å, and one O atom has moved 1.0 Å away from it. At a charge of +4, it has 5 O at 1.81 to 2.01 Å, and 9 O atoms have moved 0.6 to 0.7 Å off their sites.", "The defect's own relaxation in HSE06 gained 0.06 eV at +4, 0.07 eV at +3, 0.07 eV at +2, 0.15 eV at +1 and 0.07 eV at 0.", "The following capture's numbers are only for information, and aren't settled, since one of its two states isn't counted as stable. At a charge of 0 the defect can capture a hole from the valence-band top, which frees 3.86 eV. The atoms then move, by 9.3 amu^½ Å in mass-weighted distance, and give 1.77 eV to phonons, so the emission peaks at 2.09 eV. Of that relaxation, 0.44 eV is the correction for the cell's size, mostly for the ions' polarisation beyond it. The motion and its forces are only those within the cell. By the forces that set off that motion, the phonons' mean energy is 44 meV, and so the Huang–Rhys factor is 40. That makes the band 0.66 eV wide at half its height in the cold, and 0.79 eV at 300 K. The two states' parabolas cross 0.61 eV up, which is the classical barrier to capture without light. Any error in HSE06's gap passes into these energies. This capture is at the level (+1/0), 3.86 eV above the valence-band top and 1.40 eV below the conduction-band bottom. That isn't among the levels above, since the state at a charge of +1 misses being stable by 0.30 eV where it comes nearest. In that state, with one unpaired electron and 66% of the atoms' spin on one Ge, it has 2 O at 1.99 to 2.14 Å.", "At a charge of +4, +2 and 0 at least one starting structure didn't settle, or rearranged the whole cell, and is left out. No run was made at a negative charge, since the search stops where PBEsol shows no level of the defect's own for more electrons, so such a state isn't ruled out.", "HSE06 often makes so wide a gap too narrow, by a few tenths of an eV or, in the widest, by over 2 eV, so levels may lie further from one edge or both than is given, and one just inside the true gap may be missed."]}, "run_times": {"this_property": ["Our DFT code, r²SCAN single point (42 atoms, 20 k-points): 28 s on 4 vCPUs (Intel Xeon 6975P-C).", "Our DFT code, HSE06 single point with band energies (42 atoms, 16 k-points, bands at 3 k-points): 3.6 min on 16 vCPUs (AMD EPYC).", "Our DFT code, r²SCAN single point with band energies (42 atoms, 45 k-points, bands at 4 k-points): 58 s on 4 vCPUs (Intel Xeon 6975P-C).", "Our DFT code, r²SCAN DFPT Γ-point phonons, permittivity and Born charges with their ground state (42 atoms, 20 k-points, further k-points of its own for the field's response): 2.7 min on 16 vCPUs (AMD EPYC).", "pydefect, finite-size charge corrections, 62 runs: 2 to 4 s each on 4 vCPUs, summing to 2.5 min.", "Its runs, timed or not, include those on the perfect crystal, and the semilocal search for the defect's structures."]}}